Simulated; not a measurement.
{"formula": "Na2Ba3(CN2)4", "space_group": "P2_1/c", "property": "spin–orbit splittings at the band edges", "method": {"name": "r²SCAN with spin–orbit coupling", "program": "dft", "known_error": "In our tests on 11 semiconductors with no atom heavier than tellurium, r²SCAN's split-off energies were typically 5% under the measured ones (in Carrier and Wei, arXiv:cond-mat/0403409), while its gaps are usually too narrow, and its spin splittings have had only one test against measurement (Sakano et al., arXiv:1205.3005)."}, "notes": ["The bands, and so the gap, were made self-consistent with spin–orbit coupling, with no atom moved.", "The crystal has an inversion, which with time reversal keeps every level twofold, so no band's spins are split.", "Coordinates of k are in the reciprocal axes of the conventional cell.", "The remaining notes are on the crystal's structure and ground state.", "The gap in r²SCAN is typically 20 to 30% too narrow, by our tests."], "values": {"r²SCAN_gap_without_the_coupling_eV": 3.77, "r²SCAN_gap_with_the_coupling_eV": 3.78, "valence_top_at": "Γ", "conduction_bottom_at": "near k = (0, 0.33, 0)", "valence_spin_splitting_meV": 0, "valence_spin_splitting_coefficient_α_eV_Å": 0, "conduction_spin_splitting_meV": 0, "conduction_spin_splitting_coefficient_α_eV_Å": 0}, "structure": {"cell": {"a": 6.296, "b": 10.047, "c": 17.782, "beta": 110.41}, "sites": [["Na", "4e", 0.1088, 0.0228, 0.67], ["Na", "4e", 0.3889, 0.5209, 0.831], ["Ba", "4e", 0.106, 0.6277, 0.3567], ["Ba", "4e", 0.2345, 0.1894, 0.4934], ["Ba", "4e", 0.4127, 0.6801, 0.6541], ["C", "2a", 0, 0, 0], ["C", "2b", 0.5, 0, 0], ["C", "4e", 0.0445, 0.222, 0.7996], ["C", "4e", 0.2563, 0.604, 0.0023], ["C", "4e", 0.4399, 0.1745, 0.1912], ["N", "4e", 0.0625, 0.6165, 0.5105], ["N", "4e", 0.0641, 0.6205, 0.7281], ["N", "4e", 0.1498, 0.1739, 0.3241], ["N", "4e", 0.2436, 0.5808, 0.0688], ["N", "4e", 0.2683, 0.6199, 0.9353], ["N", "4e", 0.3319, 0.2238, 0.6625], ["N", "4e", 0.3947, 0.0772, 0.9463], ["N", "4e", 0.4482, 0.5766, 0.276]], "relaxed_in": "r²SCAN", "starting_structure": "a calculated one from the Materials Project"}, "ground_state": {"method": "r²SCAN", "program": "dft", "energy_above_hull_meV_per_atom": 0, "magnetic_order": "none"}, "notes_on_the_results": {"notes": ["Without the coupling, neither edge is a threefold level that lies clear of the other bands, so no split-off energy is given."]}, "run_times": {"this_property": ["r²SCAN+SOC single point with band energies (68 atoms, 12 k-points, with a search for the band edges over many further k-points): 87 s on 16 vCPUs (AMD EPYC)."]}}